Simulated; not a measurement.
{"formula": "Sr2NCl", "space_group": "R-3m", "property": "Seebeck coefficient against doping and temperature", "of": {"carriers": "holes"}, "method": {"name": "Boltzmann equation at a constant relaxation time, on HSE06's bands with spin–orbit coupling, as our own script fitted them to its levels and r²SCAN's", "program": "The DFT code and BoltzTraP2 26.3.1", "known_error": "In our only tests with gaps over 1 eV in r²SCAN, on three oxides and TiCoSb, whose gaps reach 2.2 eV, it fell short of all 14 measured coefficients, typically by a third."}, "notes": ["BoltzTraP2 interpolated the bands from 142 k-points that symmetry leaves distinct, and misses further points near the edges by about 1 meV.", "Each mass is that of one parabolic band with as many holes and the same conductivity or Seebeck coefficient.", "The values without an axis are for grains of all orientations side by side.", "While one sign of carrier conducts, the coefficient depends on how the relaxation time changes with energy, and not on its length. The second set of values has scattering in proportion to the density of states, which in doped crystals missed measurements by more, nearly always falling short, and sometimes had the wrong sign.", "Doping only moves the Fermi level in the static crystal's bands, which is crude at 10²¹ per cm³. Phonon drag and polarons are left out, and whether the crystal can be so doped or so heated isn't calculated.", "The remaining notes are on the crystal's structure and ground state.", "The gap in r²SCAN is typically 20 to 30% too narrow, by our tests."], "caution": "Some of these results are doubtful; see the notes after them.", "values": {"net_doping_per_cm3": [1e+18, 1e+19, 1e+20, 1e+21], "seebeck_coefficient_microvolt_per_K": {"300 K": [856, 658, 460, 270], "600 K": [941, 743, 545, 348], "900 K": [966, 768, 570, 371]}, "seebeck_coefficient_with_scattering_by_density_of_states_microvolt_per_K": {"300 K": [770, 572, 376, 201], "600 K": [956, 758, 560, 369], "900 K": [999, 801, 603, 405]}, "seebeck_coefficient_by_axis_microvolt_per_K": {"a": {"300 K": [866, 668, 470, 280], "600 K": [949, 751, 553, 355], "900 K": [971, 773, 574, 375]}, "c": {"300 K": [802, 604, 406, 210], "600 K": [859, 661, 463, 264], "900 K": [893, 695, 497, 298]}}, "conductivity_over_relaxation_time_1e18_per_ohm_m_s": {"300 K": [0.0021, 0.021, 0.21, 2.0], "600 K": [0.0018, 0.018, 0.18, 1.8], "900 K": [0.0018, 0.018, 0.18, 1.8]}, "conductivity_over_relaxation_time_by_axis_1e18_per_ohm_m_s": {"a": {"300 K": [0.0027, 0.027, 0.27, 2.6], "600 K": [0.0025, 0.025, 0.25, 2.5], "900 K": [0.0026, 0.026, 0.26, 2.6]}, "c": {"300 K": [0.00099, 0.0099, 0.098, 0.87], "600 K": [0.00047, 0.0047, 0.047, 0.44], "900 K": [0.00033, 0.0033, 0.033, 0.32]}}, "fermi_level_below_the_valence_band_top_eV": {"300 K": [-0.19, -0.13, -0.07, -0.01], "600 K": [-0.45, -0.33, -0.21, -0.09], "900 K": [-0.71, -0.53, -0.35, -0.17]}, "conductivity_mass_in_electron_masses": {"300 K": [13, 13, 13, 14], "600 K": [16, 16, 16, 16], "900 K": [15, 15, 15, 15]}, "seebeck_mass_in_electron_masses": {"300 K": [17, 17, 17, 17], "600 K": [16, 16, 16, 16], "900 K": [13, 13, 13, 13]}, "highest_power_factor_over_relaxation_time_1e10_W_per_m_K2_s": {"300 K": 15, "600 K": 22, "900 K": 25}, "doping_at_that_power_factor_per_cm3": {"300 K": 1e+21, "600 K": 1e+21, "900 K": 1e+21}, "seebeck_coefficient_at_that_power_factor_microvolt_per_K": {"300 K": 270, "600 K": 348, "900 K": 371}, "gap_of_these_bands_eV": 2.9}, "structure": {"cell": {"a": 3.889, "c": 21.106}, "sites": [["Sr", "6c", 0, 0, 0.2698], ["N", "3a", 0, 0, 0], ["Cl", "3b", 0, 0, 0.5]], "relaxed_in": "r²SCAN", "starting_structure": "a measured one from the Crystallography Open Database"}, "ground_state": {"method": "r²SCAN", "program": "dft", "energy_above_hull_meV_per_atom": 0, "magnetic_order": "none"}, "notes_on_the_results": {"notes": ["The holes are so heavy that they may hop rather than move in bands, which the calculation assumes.", "The bands are r²SCAN's, corrected by a fit to HSE06's own levels at 58 k-points. Near the edges the fit misses a point that is left out of it by about 2 meV, on average.", "The bands have a gap of 2.90 eV, against a gap of 2.19 eV in r²SCAN with spin–orbit coupling.", "Within 0.3 eV of their top, the valence bands have maxima at the zone-boundary point k = (0, 0.5, 1) (3 valleys), at the zone-boundary point k = (0, 0.5, 1) (3 valleys, 0.05 eV lower) and at Γ (one valley, 0.20 eV lower). Here k is in the reciprocal axes of the conventional cell. Valleys with a barrier of under 15 meV between them count as one.", "The highest power factor is sought among the dopings of 10¹⁷ to 10²¹ per cm³ that give the coefficient the carriers' own sign, and leave the Fermi level within 0.5 eV of the gap. At 300, 600 and 900 K it is still rising at one of those limits."]}, "run_times": {"this_property": ["r²SCAN+SOC single point with band energies, 6 runs (4 atoms, 108 k-points): from 5 s (bands at 8 k-points) to 17 s (bands at 62 k-points) on 4 vCPUs (AMD EPYC), summing to 66 s.", "Gaussian-process model of a hybrid's correction to the bands, 3 runs: 1 s each on 4 vCPUs (AMD EPYC), summing to 3 s.", "HSE06+SOC single point with band energies, 2 runs (4 atoms, 64 k-points, light settings): 29 s (bands at 20 k-points) and 35 s (bands at 28 k-points) on 16 vCPUs (AMD EPYC).", "BoltzTraP2, band interpolation and Boltzmann transport (4 atoms, 4 bands, 142 irreducible k-points): 5 s on 4 vCPUs (AMD EPYC).", "BoltzTraP2, band interpolation and search for valleys (4 atoms, 4 bands, 142 irreducible k-points): 3 s on 4 vCPUs (AMD EPYC).", "Together these used 22 vCPU-minutes."]}}